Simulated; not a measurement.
{"formula": "WC", "space_group": "P-6m2", "property": "the elastic constants, and the bulk, shear and Young's moduli", "method": {"name": "small strains, starting from the crystal as relaxed in revTPSS", "program": "VASP 6.6.1", "run_in": "revTPSS", "as_run": ["VASP strained the relaxed crystal, in revTPSS."], "in_general": "The cell is strained slightly along each independent direction, its atoms are relaxed, and the elastic constants are read from the stresses, in the ground state's own method and magnetic order. The moduli are Hill's means for a dense polycrystal at 0 K. They say how a perfect crystal gives at first, and nothing of when it yields or breaks. Our DFT code, VASP or ABINIT gives the forces and stresses, and our own scripts fit the constants to them. Outside our DFT code they also relax the atoms, and they correct VASP's stress for its cutoff."}, "notes": ["VASP strained the relaxed crystal, in revTPSS."], "structure": {"cell": {"a": 2.899, "c": 2.836}, "sites": [["W", "1a", 0, 0, 0], ["C", "1d", "1/3", "2/3", 0.5]], "relaxed_in": "revTPSS", "starting_structure": "a measured one from the Crystallography Open Database"}, "values": {"bulk_modulus_in_GPa": 406, "shear_modulus_in_GPa": 298, "Young's_modulus_in_GPa": 719}, "notes_on_the_results": {"notes": ["Elastic constants in GPa (atoms relaxed under strains of about 2%, x along a and y in the plane of a and b): C₁₁ = 735, C₁₂ = 244, C₁₃ = 183, C₃₃ = 978, C₄₄ = 327.", "A polycrystal, by Hill's mean: bulk modulus 406 GPa, shear modulus 298 GPa, Young's modulus 719 GPa, Poisson's ratio 0.21."]}, "run_times": {"this_calculation": ["The learned potential PET-OMat, finite-difference Hessian to precondition DFT's relaxation, 4 runs (2 atoms): 1 to 8 s each on 4 vCPUs (AMD EPYC), summing to 17 s.", "VASP, revTPSS relaxation in a fixed cell for the elastic constants, 2 runs (2 atoms, 22,736 k-points, 1 step): 56 to 72 s each on 16 vCPUs.", "VASP, revTPSS relaxation in a fixed cell for the elastic constants, 2 runs (2 atoms, 22,736 k-points): 5.8 min (3 steps) and 7.1 min (2 steps) on 32 vCPUs.", "Together these used 7.5 vCPU-hours."]}}